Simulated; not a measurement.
{"property": "capture of carriers at a defect's level", "host": "β-Ga₂O₃", "formula": "Ga2O3", "space_group": "C2/m", "defect": "Cu on a site of Ga", "symbol": "Cu_Ga", "level": "(+1/0)", "lies_on": "site 2 of Ga's 2 kinds (6 O at a mean 2.00 Å in the crystal)", "series": ["Capture at the levels of Cu_Ga in β-Ga₂O₃", "Capture at the (+1/0) level of Cu_Ga in β-Ga₂O₃, alone and with a neighbouring defect", "Capture at the (+1/0) level of defects on a site of Ga in β-Ga₂O₃", "Capture at the (+1/0) level of Cu on a cation's site, in several hosts"], "method": "Every value is calculated by DFT, and not measured, in our plane-wave PAW DFT code. Each is under its method's name: the screened hybrid HSE06; DD-r²SCAN, which is r²SCAN with a share of 1/ε∞ = 0.265 of unscreened exact exchange; the middle-range hybrid HISS; or plain r²SCAN, whose gap is too narrow. The cell has 170 sites, on r²SCAN's lattice, with one mean-value k-point and smooth cutoffs centred on 510 eV (HSE06 and HISS) and 540 eV (DD-r²SCAN and r²SCAN). Each charge's start came from a search of many sites, shapes and spins in r²SCAN and HSE06. HSE06 relaxed those starts. To find two states that a downhill path joins, one charge's structure is then given the other charge and relaxed. Each method relaxed both states at those spins, and followed each along the line through the minima, with closed shells kept unpolarised. Lower electronic states were searched for at both minima's structures, and not at the other points. The points take a looser SCF tolerance than the default, which moved a test's energy by under 0.2 meV. Where the carrier leaves its orbital on the defect, the difference of the two curves is extended as a straight line. Levels have Kumagai and Oba's correction (Phys. Rev. B 89, 195205), and count from that method's own band edges. The ions beyond the cell are added, as a second vibration that a point charge displaces, to the relaxation energies, Huang–Rhys factors, light, barriers and cross-sections. Cross-sections follow Alkauskas, Yan and Van de Walle (Phys. Rev. B 90, 075202), on each method's anharmonic curves. All take HSE06's electron–phonon coupling with the bands within 26 meV of the edge, uncorrected for the cell's charge, and a point charge's Sommerfeld factor at HSE06's harmonic mean mass. That analysis is by our own code. There is no spin–orbit coupling, dispersion term, vibrational entropy or narrowing of the gap by vibrations.", "lab_check": {"result": "This kind missed most of the marks that were set before it was compared with measurements. Only its levels passed. The figures are HSE06's, mostly for Si, Ge and GaN, and no gate oxide or silicon nitride was checked.", "levels": "Passed in HSE06 and DD-r²SCAN, and missed in the other two. 55 of 57 were found, and missed by 0.13 eV on average (10% of the gap), and by up to 0.67. DD-r²SCAN's missed by 0.13, HISS's by 0.18 and r²SCAN's by 0.28. Differences within a host missed by 0.14 eV, which is 90% of their mean size, though those over 0.2 eV had the right sign in 93% of pairs. The only three in oxides (Ga₂O₃ and ZnO) were all about 0.4 eV too shallow (34 to 71% of their depth). HSE06's gaps of GaN and AlN are 8% too narrow, and the other hybrids' 5 to 16% too wide. Oxides' gaps may be further off.", "relaxation_energies": "Missed. 20 were too large by 0.17 eV on average (53% of the measured mean), as an offset and not a factor, and the other hybrids' were larger still. In GaN about 0.07 eV of that comes from how the measured ones are defined. Changes within a host were good to 28%, and those over 0.1 eV had the right sign in 96% of pairs. Ten phonon energies were 37% too low, largely as they leave out the ions beyond the cell.", "light": "Missed. All 16 energies were too low, by 0.45 eV on average (17%; DD-r²SCAN's missed by 12% and HISS's by 11%) and by up to 1.3 in ZnO, though changes over 0.2 eV within a host all had the right sign. Ten widths in GaN were within 11% on average, but their order was unreliable.", "cross_sections": "Missed badly. 30 of 44 got a value. The 16 that release under three times their relaxation energy were off by a median factor of 10, and by up to 10⁵. The other 14 were off by a median factor of about 6,000, and by up to 10¹⁰ or more, nearly all too low, as were all 7 at attractive centres.", "barriers": "Missed. The cross-sections' own had a value for only 11, which missed by 0.02 eV on average, or as much as their size. Of the 16 classical barriers on the curves, 8 were under 0.1 eV, and the rest were 0.12 to 2.3 eV. So a high barrier or a small cross-section here doesn't show that the real capture is slow."}, "known_error": "A random sample, of 69 levels of 25 defects, was repeated in HSE06 in a cell about twice as large, at one k-point. In gaps over 2 eV the levels moved by 0.3% of the gap on average, the relaxation energies by 1.5% of their mean and the barriers by 5% of theirs. In narrower gaps those were 1.3%, 7% and 27%, the last mostly in a few cases. Cross-sections typically moved under twofold, but at worst by over 10⁵ (in Ge). By the later, fuller set of those repeats, about one in nine distances between the minima, and one in seven Huang–Rhys factors, moved by 10% or more. Searching 26 crossings in all coordinates changed their barriers by about 20% of their mean, and lowered 5 by over 0.1 eV. In a small cell, VASP's HSE06 repeated 172 sums of the two relaxation energies to 0.3% of their mean in the wider gaps, and to 0.5% in the narrower. In one more it ended in another electronic state, and was 55% higher. A barrier that rests on an extended curve is rough. Searching 47 defects again, with three times the random moves, found a state that was over 0.1 eV lower at 5 of their 154 stable charges (3%), all in oxides.", "definitions": "Q is the mass-weighted distance along the straight line from the higher charge's minimum (x = 0) to the lower's (x = 1). A charge's relaxation energy is its energy at the other's structure above its own minimum. Its phonon energy is from the cell's curvature along Q about that minimum, and its Huang–Rhys factor counts the phonons in its relaxation. A barrier on the curves is the least classical energy at which the two states meet, with the carrier at its band's edge. Tunnelling or a crossing off the line can make a real activation energy far lower, and a repulsive centre's field adds to it. Marcus's is (released − λ)²/4λ, for the mean relaxation energy λ, where the two are within twofold. A capture is inverted if it releases more than the final charge's relaxation energy. Light's energies are vertical ones, between the level and that band's edge. They're given where they lie in the gap and both charges keep the carrier on the defect, and don't show that it glows. A width is at half height, for a Gaussian. It takes one vibration along the line for all those in the cell, and so is narrower than they would give wherever soft and stiff ones both take part. A cross-section is for direct capture by many phonons alone, into one final structure, and is the coefficient over √(3kT/m), with the density-of-states mass. It leaves out capture through excited or hydrogen-like states, other vibrations, Auger capture and light, so a real one can be far larger. The carrier is taken to be in its band, though many oxides trap holes by themselves. A host's atom between the sites, with an empty site beside it, has sometimes just swung aside by about 1 Å, with its bonds whole. A small v is a vacancy.", "notes_with_values_in_HSE06_unless_they_name_another_method": ["In this host HSE06 traps a hole with no defect, about 0.24 eV from its band's edge. So a defect binds one only by as much as its level is deeper than that.", "Some of these results are doubtful; see the notes after them."], "band_gap_eV": {"HSE06": 4.21, "DD-r²SCAN": 5.54, "HISS": 5.39, "r²SCAN": 3.02}, "level_above_valence_band_eV": {"HSE06": 0.32, "DD-r²SCAN": 0.99, "HISS": 0.79}, "distance_between_the_minima_u½Å": {"HSE06": 2.26, "DD-r²SCAN": 2.43, "HISS": 2.52}, "longest_move_of_an_atom_Å": {"HSE06": 0.25, "DD-r²SCAN": 0.22, "HISS": 0.2}, "part_of_each_relaxation_energy_from_ions_beyond_the_cell_eV": 0.3, "states": [{"charge": 1, "net_spin_μB": 3, "structure_in_HSE06": "One Cu lies on a 6-fold site of Ga, with 6 O at 1.94 to 2.03 Å.", "relaxation_is_a_rough_one_from_an_extended_curve_in": "HSE06", "relaxation_energy_eV": {"HSE06": 0.82, "DD-r²SCAN": 1.01, "HISS": 1.1}, "phonon_energy_meV": {"HSE06": 34, "DD-r²SCAN": 33, "HISS": 33}, "Huang_Rhys_factor": {"HSE06": 19.0, "DD-r²SCAN": 25.0, "HISS": 28.0}}, {"charge": 0, "net_spin_μB": 2, "structure_in_HSE06": "One Cu lies on a 6-fold site of Ga, with 6 O at 1.94 to 2.05 Å.", "relaxation_energy_eV": {"HSE06": 1.25, "DD-r²SCAN": 1.28, "HISS": 1.32}, "phonon_energy_meV": {"HSE06": 38, "DD-r²SCAN": 39, "HISS": 38}, "Huang_Rhys_factor": {"HSE06": 29.0, "DD-r²SCAN": 29.0, "HISS": 30.0}}], "electron_capture": {"reaction": "Cu_Ga(+1) + e⁻ → Cu_Ga(0)", "centre": "attractive", "energy_released_eV": {"HSE06": 3.88, "DD-r²SCAN": 4.55, "HISS": 4.6}, "barrier_rests_on_an_extended_curve_in": "HSE06, DD-r²SCAN and HISS", "Marcus's_barrier_eV": {"HSE06": 1.96, "DD-r²SCAN": "over 2.5", "HISS": 2.38}, "emitted_light_eV": {"HSE06": 2.63, "DD-r²SCAN": 3.27, "HISS": 3.29}, "its_width_at_0_K_eV": {"HSE06": 0.63, "DD-r²SCAN": 0.59, "HISS": 0.58}, "doubts_on_the_cross_section": "In HSE06 the capture releases over three times its relaxation energy, where one vibration gives far too little, and other routes usually take over. An attractive centre often captures much faster through its hydrogen-like states.", "direct_multiphonon_cross_section_at_300_K_cm²": {"HSE06": "under 1e-24", "DD-r²SCAN": "under 1e-24", "HISS": "under 1e-24"}, "in_HSE06": {"coupling_eV_per_u½Å": 0.0081, "coupling_taken_at": "Cu_Ga(+1)", "Sommerfeld_factor_at_300_K": 7.7}}, "hole_capture": {"reaction": "Cu_Ga(0) + h⁺ → Cu_Ga(+1)", "centre": "neutral", "energy_released_eV": {"HSE06": 0.32, "DD-r²SCAN": 0.99, "HISS": 0.79}, "barrier_rests_on_an_extended_curve_in": "DD-r²SCAN", "barrier_on_the_curves_eV": {"DD-r²SCAN": 0.0, "HISS": 0.03}, "Marcus's_barrier_eV": {"HSE06": 0.12, "DD-r²SCAN": 0.01, "HISS": 0.04}, "absorbed_light_that_frees_the_carrier_eV": {"HSE06": 1.58, "DD-r²SCAN": 2.27, "HISS": 2.1}, "doubts_on_the_cross_section": "A value over 1.1e-14 cm² passes what s-wave scattering allows at 300 K, so it only shows that the capture is very fast.", "direct_multiphonon_cross_section_at_300_K_cm²": {"HSE06": 8.3e-16, "DD-r²SCAN": 2.6e-14, "HISS": 1.1e-14}, "its_range_among_the_hybrids_in_decades": 1.5, "in_HSE06": {"coupling_eV_per_u½Å": 0.032, "coupling_taken_at": "Cu_Ga(+1)", "Sommerfeld_factor_at_300_K": 1.0, "coefficient_at_300_K_cm³_per_s": 5e-09, "cross_section_cm²": {"150 K": 4.4e-16, "450 K": 1.3e-15}, "its_activation_energy_near_300_K_eV": 0.03}}, "agreement_between_methods": {"the_level_lies": {"in the gap's lower half": "HSE06, DD-r²SCAN and HISS"}, "the_lower_barrier_on_the_curves_is": {"the hole's": "HSE06, DD-r²SCAN and HISS"}, "the_electron's_capture_is": {"inverted": "HSE06, DD-r²SCAN and HISS"}, "the_hole's_capture_is": {"not inverted": "HSE06, DD-r²SCAN and HISS"}, "range_of_λ_among_the_hybrids_as_percent_of_its_mean": 15}, "atoms_in_HSE06": {"orbital_that_takes_the_carrier": "By Löwdin's projections at x = 0.5 and one k-point, which can make like atoms differ, it has 48% on O6 (mostly p) and 27% on O7 (mostly p), and 4% on the half of the atoms that is furthest from the defect.", "bonds_and_near_distances_that_change_most_Å_from_+1_to_0": ["O6–O7 2.35 → 2.82", "Cu1–O7 3.24 → 3.43", "Ga5–O7 2.042 → 1.940", "Ga3–O6 1.923 → 1.831", "O6–Ga4 1.923 → 1.831", "O6–Cu1 2.029 → 1.944", "Ga2–O7 1.894 → 1.833", "Ga1–O7 1.894 → 1.833"], "columns": "atom | place at x = 0, in Å from the defect's middle | move to x = 1, in Å | moments at x = 0 and 1, in μB | Bader charges likewise", "nearest_atoms": ["Cu1 | 0.00 0.00 0.00 | -0.06 0.00 -0.04 | 1.10 1.11 | 1.55 1.56", "O1 | 1.85 0.00 0.59 | -0.03 0.00 0.01 | 0.18 0.14 | -1.24 -1.27", "O2 | 0.27 1.50 -1.22 | 0.04 0.01 -0.01 | 0.16 0.16 | -1.24 -1.24", "O3 | 0.27 -1.50 -1.22 | 0.04 -0.01 -0.01 | 0.16 0.16 | -1.24 -1.24", "O4 | -0.19 -1.52 1.32 | -0.03 0.00 0.00 | 0.12 0.11 | -1.27 -1.28", "O5 | -0.19 1.52 1.32 | -0.03 0.00 0.00 | 0.12 0.11 | -1.27 -1.28", "O6 | -2.02 0.00 -0.23 | 0.06 0.00 -0.20 | 0.61 0.10 | -0.94 -1.27", "O7 | -2.49 0.00 2.08 | -0.06 0.00 0.25 | 0.35 0.00 | -1.12 -1.34", "Ga1 | -1.53 -1.55 2.60 | -0.03 0.03 0.02 | 0.01 0.00 | 1.98 1.98", "Ga2 | -1.53 1.55 2.60 | -0.03 -0.03 0.02 | 0.01 0.00 | 1.98 1.98", "Ga3 | -3.01 -1.58 -0.70 | 0.07 0.06 -0.01 | 0.01 0.01 | 1.97 1.98", "Ga4 | -3.01 1.58 -0.69 | 0.07 -0.06 -0.01 | 0.01 0.01 | 1.98 1.98", "Ga5 | -4.53 0.00 1.98 | 0.07 0.00 0.02 | 0.00 0.00 | 2.05 2.05"]}, "curves_in_HSE06": {"columns": "x | Q in u½Å | the cell's energy in eV above its own minimum, of Cu_Ga(+1) | of Cu_Ga(0). Brackets mark a point that the curve leaves out, as one charge's electrons are changing their state there or before it, and a dash one that wasn't obtained.", "points": ["-1.50 | -3.40 | 2.655 | –", "-1.18 | -2.67 | 1.454 | –", "-0.84 | -1.89 | 0.643 | (2.877)", "-0.46 | -1.05 | 0.177 | (2.077)", "0.00 | 0.00 | 0.000 | 0.958", "0.25 | 0.56 | 0.042 | 0.526", "0.50 | 1.13 | 0.155 | 0.229", "0.75 | 1.69 | 0.308 | 0.056", "1.00 | 2.26 | (0.415) | 0.000", "1.39 | 3.15 | (0.552) | 0.132", "1.84 | 4.16 | – | 0.588", "2.32 | 5.23 | – | 1.387", "2.83 | 6.39 | – | 2.586"]}, "host_crystal": {"primitive_cell_Å": ["0.0000 3.0398 0.0000", "-1.3888 0.0000 5.6410", "6.1283 -1.5199 0.0022"], "supercell_matrix": [[-2, -2, -1], [-4, 1, 0], [1, -1, -2]], "nearest_image_Å": 12.6, "means_over_directions_in_r²SCAN": {"optical_permittivity": 3.78, "static_permittivity": 11.0, "mean_longitudinal_optical_phonon_meV": 80}, "masses_of_one_band_and_valley_in_HSE06": {"electron": {"density_of_states": 0.27, "harmonic_mean": 0.27}, "hole": {"density_of_states": 3.7, "harmonic_mean": 3.6}}}, "notes_on_the_results": {"notes_with_values_in_HSE06_unless_they_name_another_method": ["In DD-r²SCAN the carrier changes its orbital on the defect between the minima. The curves keep to one orbital, so barriers beyond that change are less sure.", "In r²SCAN a carrier spread over the cell on relaxing, so there are no values."]}, "run_times": ["HSE06 relaxation and search for lower electronic states in our DFT code, 3 runs (170 atoms): 26 to 41 s each on one H100.", "HSE06 in our DFT code: both charges' relaxations, the points of both curves, and the searches for lower electronic states (170 atoms): 215 s on one H100.", "HSE06 relaxation of the perfect supercell, and band edges in the primitive cell, in our DFT code (170 atoms): 19 s on one H200.", "HSE06 electron–phonon couplings with the band edges in our DFT code (170 atoms): 225 s on one H100.", "DD-r²SCAN in our DFT code: both charges' relaxations, the points of both curves, and the searches for lower electronic states (170 atoms): 343 s on one H100.", "DD-r²SCAN relaxation of the perfect supercell, and band edges in the primitive cell, in our DFT code (170 atoms): 17 s on one H200.", "HISS in our DFT code: both charges' relaxations, the points of both curves, and the searches for lower electronic states (170 atoms): 311 s on one H100.", "HISS relaxation of the perfect supercell, and band edges in the primitive cell, in our DFT code (170 atoms): 51 s on one H200.", "r²SCAN in our DFT code: both charges' relaxations, the points of both curves, and the searches for lower electronic states (170 atoms): 638 s on 32 vCPUs (AMD EPYC).", "r²SCAN relaxation of the perfect supercell, and band edges in the primitive cell, in our DFT code (170 atoms): 20 s on 32 vCPUs (AMD EPYC)."]}